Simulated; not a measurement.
{"series": "Guests in HfN, on the Hf site", "what_changes": "the guest", "about": "These values are gathered from the members' own records, and the series may have further members that aren't given here. A pair of members is compared in the methods that have both. The methods disagree on it if two put it in opposite orders, each by more than any stated margin, and it's otherwise too close to tell if one is within that margin. Signs are counted likewise. A percentage is null where the mean size is within the margin. Agreement between methods doesn't show that they're right.", "quantities": [{"quantity": "the solution energy from the guest's element, with the replaced atom going to its own pure element, in eV", "methods_and_checks": ["Calculated in the DFT code at 0 K, at r²SCAN's structures, which began from a learned potential's search. The other methods are single points. These solution energies haven't been checked against measurements."], "members": [{"member": "Li", "r²SCAN": 0.05, "PBEsol": 0.71, "RPBE": 0.04, "optB86b-vdW": 0.48}, {"member": "Be", "r²SCAN": 2.33, "PBEsol": 2.69, "RPBE": 2.12, "optB86b-vdW": 2.51}, {"member": "Na", "r²SCAN": 1.01, "PBEsol": 1.81, "RPBE": 1.22, "optB86b-vdW": 1.5}, {"member": "Mg", "r²SCAN": 0.58, "PBEsol": 1.04, "RPBE": 0.64, "optB86b-vdW": 0.84}, {"member": "Al", "r²SCAN": 2.1, "PBEsol": 2.19, "RPBE": 1.99, "optB86b-vdW": 2.1}, {"member": "Si", "r²SCAN": 5.04, "PBEsol": 4.51, "RPBE": 4.5, "optB86b-vdW": 4.69}, {"member": "K", "r²SCAN": 3.66, "PBEsol": 4.21, "RPBE": 3.88, "optB86b-vdW": 3.84}, {"member": "Ca", "r²SCAN": 0.27, "PBEsol": 0.63, "RPBE": 0.45, "optB86b-vdW": 0.38}, {"member": "Sc", "r²SCAN": -1.08, "PBEsol": -0.84, "RPBE": -0.93, "optB86b-vdW": -0.95}, {"member": "Ti", "r²SCAN": -0.05, "PBEsol": 0.07, "RPBE": -0.03, "optB86b-vdW": 0.02}, {"member": "V", "r²SCAN": 1.02, "PBEsol": 1.78, "RPBE": 1.38, "optB86b-vdW": 1.65}, {"member": "Cr", "r²SCAN": 2.55, "PBEsol": 3.33, "RPBE": 2.73, "optB86b-vdW": 3.13}, {"member": "Mn", "r²SCAN": 1.96, "PBEsol": 3.14, "RPBE": 2.3, "optB86b-vdW": 2.85}, {"member": "Fe", "r²SCAN": 2.85, "PBEsol": 3.49, "RPBE": 2.8, "optB86b-vdW": 3.26}, {"member": "Co", "r²SCAN": 2.71, "PBEsol": 3.84, "RPBE": 3.01, "optB86b-vdW": 3.56}, {"member": "Ni", "r²SCAN": 2.85, "PBEsol": 3.37, "RPBE": 2.66, "optB86b-vdW": 3.17}, {"member": "Zn", "r²SCAN": 3.16, "PBEsol": 3.59, "RPBE": 3.11, "optB86b-vdW": 3.44}, {"member": "Ga", "r²SCAN": 4.35, "PBEsol": 4.38, "RPBE": 4.09, "optB86b-vdW": 4.37}, {"member": "Ge", "r²SCAN": 5.53, "PBEsol": 5.19, "RPBE": 4.76, "optB86b-vdW": 5.09}, {"member": "Y", "r²SCAN": -0.13, "PBEsol": 0.04, "RPBE": -0.12, "optB86b-vdW": -0.09}, {"member": "Zr", "r²SCAN": -0.18, "PBEsol": -0.16, "RPBE": -0.22, "optB86b-vdW": -0.18}, {"member": "Nb", "r²SCAN": 1.23, "PBEsol": 1.27, "RPBE": 1.14, "optB86b-vdW": 1.24}, {"member": "Mo", "r²SCAN": 2.71, "PBEsol": 2.85, "RPBE": 2.61, "optB86b-vdW": 2.75}, {"member": "Ru", "r²SCAN": 4.04, "PBEsol": 4.74, "RPBE": 3.84, "optB86b-vdW": 4.46}, {"member": "Rh", "r²SCAN": 3.44, "PBEsol": 4.18, "RPBE": 3.29, "optB86b-vdW": 3.9}, {"member": "Pd", "r²SCAN": 3.54, "PBEsol": 4.17, "RPBE": 3.39, "optB86b-vdW": 3.93}, {"member": "Ag", "r²SCAN": 4.27, "PBEsol": 4.83, "RPBE": 4.15, "optB86b-vdW": 4.6}, {"member": "Cd", "r²SCAN": 4.3, "PBEsol": 4.75, "RPBE": 4.29, "optB86b-vdW": 4.6}, {"member": "In", "r²SCAN": 5.08, "PBEsol": 5.34, "RPBE": 5.08, "optB86b-vdW": 5.32}, {"member": "Sn", "r²SCAN": 6.62, "PBEsol": 6.47, "RPBE": 6.1, "optB86b-vdW": 6.45}, {"member": "Sb", "r²SCAN": 7.69, "PBEsol": 7.19, "RPBE": 6.84, "optB86b-vdW": 7.19}, {"member": "La", "r²SCAN": 2.03, "PBEsol": 2.15, "RPBE": 1.74, "optB86b-vdW": 1.97}, {"member": "Ta", "r²SCAN": 1.73, "PBEsol": 1.6, "RPBE": 1.57, "optB86b-vdW": 1.62}, {"member": "W", "r²SCAN": 3.7, "PBEsol": 3.58, "RPBE": 3.47, "optB86b-vdW": 3.55}, {"member": "Re", "r²SCAN": 4.62, "PBEsol": 4.72, "RPBE": 4.48, "optB86b-vdW": 4.63}, {"member": "Os", "r²SCAN": 5.43, "PBEsol": 6.07, "RPBE": 5.15, "optB86b-vdW": 5.76}, {"member": "Ir", "r²SCAN": 4.71, "PBEsol": 5.43, "RPBE": 4.47, "optB86b-vdW": 5.12}, {"member": "Pt", "r²SCAN": 4.62, "PBEsol": 5.26, "RPBE": 4.37, "optB86b-vdW": 5.0}, {"member": "Au", "r²SCAN": 5.85, "PBEsol": 6.22, "RPBE": 5.49, "optB86b-vdW": 6.0}, {"member": "Bi", "r²SCAN": 8.04, "PBEsol": 7.7, "RPBE": 7.29, "optB86b-vdW": 7.63}], "agreement": {"margin": 0.05, "PBEsol against r²SCAN": {"on_each_member's_sign": {"agree": 37, "disagree": 0, "too_close_to_tell": 3}, "on_each_pair's_order": {"agree": 731, "disagree": 30, "too_close_to_tell": 19}, "mean_difference": 0.333, "mean_absolute_difference_as_percent_of_the_mean_size": 13.8, "mean_absolute_difference_in_changes_between_members_as_percent_of_their_mean_size": 18.6}, "RPBE against r²SCAN": {"on_each_member's_sign": {"agree": 38, "disagree": 0, "too_close_to_tell": 2}, "on_each_pair's_order": {"agree": 754, "disagree": 12, "too_close_to_tell": 14}, "mean_difference": -0.127, "mean_absolute_difference_as_percent_of_the_mean_size": 7.2, "mean_absolute_difference_in_changes_between_members_as_percent_of_their_mean_size": 12.3}, "optB86b-vdW against r²SCAN": {"on_each_member's_sign": {"agree": 38, "disagree": 0, "too_close_to_tell": 2}, "on_each_pair's_order": {"agree": 743, "disagree": 21, "too_close_to_tell": 16}, "mean_difference": 0.179, "mean_absolute_difference_as_percent_of_the_mean_size": 9.1, "mean_absolute_difference_in_changes_between_members_as_percent_of_their_mean_size": 14.2}}}, {"quantity": "the migration barrier of the guest and a vacancy as a pair, along the easiest direction, in eV", "methods_and_checks": ["Calculated in the DFT code at 0 K, at r²SCAN's structures, which began from a learned potential's search. The other methods are single points. In compounds, activation energies were on average 51% off the measured ones, and 9 of 10 were too high. That misses our mark for the values."]}, {"quantity": "the activation energy at a fixed concentration of vacancies, in eV", "methods_and_checks": ["Calculated in the DFT code at 0 K, at r²SCAN's structures, which began from a learned potential's search. The other methods are single points. In compounds, activation energies were on average 51% off the measured ones, and 9 of 10 were too high. That misses our mark for the values."]}, {"quantity": "the binding energy of the lowest pair of the guest and a vacancy, positive where they attract, in eV", "methods_and_checks": ["Calculated in the DFT code at 0 K, at r²SCAN's structures, which began from a learned potential's search. The other methods are single points. In compounds, activation energies were on average 51% off the measured ones, and 9 of 10 were too high. That misses our mark for the values."]}]}